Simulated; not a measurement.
{"formula": "Ca2GaAl7", "space_group": "P4mm", "property": "optical response and colour of a metal", "method": {"name": "r²SCAN", "program": "dft", "known_error": "In our tests on 21 metals, its reflectance near 633 nm missed the measured one by 4 percentage points in the median, but by 19 to 28 in copper, TiN and AuAl₂, and in an earlier test by 38 in VN."}, "notes": ["The spectrum is that of independent particles, without local fields or spin–orbit coupling. The free electrons' damping isn't calculated, but taken as 0.1 eV. The transitions between bands are smeared by 0.1 eV, and their lifetimes, which would smooth peaks and dips, are left out.", "A reflectance is a flat surface's at normal incidence, and the colour is that of its mirror reflection in daylight. They and ε are means over polarisations. The film is free-standing and has that mean ε, and the sunlight is AM1.5G. The sphere is far smaller than the wavelength, and a value for a range is a mean over photon energy.", "The lowest plasmon is taken as the first energy at which ε₁ rises through zero with an ε₂ under 2, or under 5 if that zero is sharp. The strongest peak of energy loss can lie far higher. Over 8 eV ε₁ often grazes zero, so the plasmon can be many eV wide, and another zero could have counted. Its energy hasn't been tested against measurement."], "values": {"unscreened_plasma_energy_of_free_electrons_eV": 4.34, "least_unscreened_plasma_energy_over_polarisations_eV": 2.75, "polarisation_of_plasmon_and_onset": "across c", "lowest_plasmon_eV": 13.52, "interband_onset_eV": null, "reflectance_percent": {"450 nm": 63, "550 nm": 60, "633 nm": 59, "650 nm": 58}, "permittivity_at_633_nm": {"ε1": 8.6, "ε2": 34}, "interband_ε2": {"0.5 eV": 28, "0.75 eV": 18, "1 eV": 20, "1.25 eV": 24, "1.5 eV": 21, "2 eV": 34, "3 eV": 27, "5 eV": 4.2}, "colour_CIELAB": {"L*": 82, "a*": 1, "b*": -3, "C*": 3}, "sunlight_absorbed_by_an_opaque_piece_percent": 39, "daylight_through_a_10_nm_film_percent": 13, "width_of_hyperbolic_range_eV": 0.09, "absorption_of_a_small_sphere_in_water_um2_per_um3": {"400 to 700 nm": 8.2, "700 to 1350 nm": 4.8}, "mean_interband_ε2_from_800_to_2500_nm": 21}, "structure": {"cell": {"a": 4.312, "c": 11.108}, "sites": [["Ca", "1a", 0, 0, 0], ["Ca", "1b", 0.5, 0.5, 0.5009], ["Ga", "1a", 0, 0, 0.612], ["Al", "1a", 0, 0, 0.3884], ["Al", "1b", 0.5, 0.5, 0.1127], ["Al", "1b", 0.5, 0.5, 0.8831], ["Al", "2c", 0.5, 0, 0.2505], ["Al", "2c", 0.5, 0, 0.7453]], "relaxed_in": "r²SCAN", "starting_structure": "a guess, made by putting other elements into another crystal's structure, and relaxing or resizing it with learned potentials"}, "ground_state": {"method": "r²SCAN", "program": "dft", "energy_above_hull_meV_per_atom": 0, "magnetic_order": "none"}, "notes_on_the_results": {"notes": ["The free electrons' plasma energy is 4.34 eV (4.9 across c and 2.8 along c). The plasmon is given for light polarised across c, where the crystal conducts best. That polarisation's ε₁ first rises through zero at 1.47 eV, but with an ε₂ of 19 that is too damped to count as a plasmon. The lowest zero that is sharp, or has little loss, is the plasmon at 13.52 eV.", "Up to 8 eV, the mean ε₂ of the transitions between bands has a local peak of 34 at 2.0 eV. For light polarised across c, the ε₂ of the transitions between bands is already over 1 at 0.3 eV, the lowest energy that is looked at, so no onset is given. A clear window, in which it stays under 1 just above the plasmon, is looked for only where the plasmon lies under 5 eV.", "At 633 nm, depending on the polarisation, it reflects 57% across c and 62% along c, a contrast of 5 points.", "Between 0.5 and 5 eV, a small sphere of it in water absorbs with its most prominent peak at 1.52 eV, where its cross-section for each volume is 6.5 μm² per μm³ and ε is 1.6 + 18i for the polarisation that absorbs most. By 5 eV that cross-section has risen further, to 75. The sphere's plasmon needs ε₁ near −3.5 and a small ε₂.", "From 0.69 eV to 0.78 eV the crystal is hyperbolic: ε₁ is negative for one polarisation and positive for another, and in both larger in size than ε₂. The loss matters least at 0.72 eV, where ε is −40 + 29i across c and 12 + 8.7i along c. Its lower end is set by the positive ε₁, and just beyond it ε is 8.5 + 9.1i along c. Its upper end is set by the negative ε₁, and just beyond it ε is −29 + 29i across c."]}, "run_times": {"this_property": ["r²SCAN single point with independent-particle optics (10 atoms, 294 k-points, 147-point k-mesh for the optics, 99 bands, k·p interpolation between the k-points): 63 s on 4 vCPUs (AMD EPYC)."]}}